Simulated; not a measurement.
{"formula": "AgMgUS4", "space_group": "Imma", "property": "magnetic ground state among collinear orders", "method": {"name": "r²SCAN", "program": "dft", "known_error": "On compounds of Ce, Yb and the actinides in our tests, it told rightly whether a magnet has a net moment or is an antiferromagnet in 29 of 41, and gave moments to 30 of 43 that have no magnetic order. Its competing phases and elements may have used any of our builds. Put on one zero, their energies agreed within 0.13 meV per atom in nine of ten, but about one magnetic run in fifty ended in another state."}, "notes": ["The moments are spins alone, and a site's is that within a sphere whose radius is about 0.4 of its atom's shortest bond.", "A label such as S1 counts that element's sites, in the structure's order.", "The values with spin–orbit coupling rest on a further run, with no atom moved and the spins started along c. All the others leave it out. A small change in an actinide's spin doesn't show that the coupling matters little.", "A partly filled 5f shell has several states in r²SCAN, and a calculation can end in one that is up to 0.1 eV per atom above the lowest, with another gap and another ranking of the magnetic orders.", "The moments on uranium are the spins alone, without the orbital moment, which opposes the spin and is usually as large or larger. The real moments on uranium, and their order, may be quite different, or they may vanish.", "r²SCAN puts the filled 5f levels of uranium too high and the empty ones too low, so the real gap may be much wider than r²SCAN's.", "With spin–orbit coupling a gap in r²SCAN is usually too narrow, so it needn't be nearer the real one than the gap without."], "caution": "Some of these results are doubtful; see the notes after them.", "structure": {"cell": {"a": 7.583, "b": 8.106, "c": 10.456}, "sites": [["Ag", "4e", 0, 0.25, 0.6588], ["Mg", "4c", 0.25, 0.25, 0.25], ["U", "4a", 0, 0, 0], ["S", "8h", 0, 0.0333, 0.2453], ["S", "8i", 0.2292, 0.25, 0.9971]], "relaxed_in": "r²SCAN", "starting_structure": "a calculated one from the Alexandria database"}, "values": {"magnetic_order": "antiferromagnetic", "kind_of_order_is_decided_in_this_method": true, "net_moment_μB_per_formula_unit": 0.0, "site_moments_μB": {"U": [1.23, -1.23], "S1": [0.06, -0.06]}, "with_spin_orbit": {"sizes_of_spin_moments_μB": {"U": 1.11}}, "without_it_on_the_same_k_points": {"sizes_of_spin_moments_μB": {"U": 1.23}}, "list_of_orders": [{"order": "the ground state's order (spins opposed in all of the U–U pairs at 4.05 Å and none at 6.46 Å)", "energy_meV_per_magnetic_atom": -8.0}, {"order": "spins opposed in all of the U–U pairs at 4.05 Å and half at 6.46 Å", "energy_meV_per_magnetic_atom": -6.3}, {"order": "spins opposed in half of the U–U pairs at 4.05 Å and half at 6.46 Å", "energy_meV_per_magnetic_atom": -4.2}, {"order": "spins opposed in all of the U–U pairs at 4.05 Å and all at 6.46 Å", "energy_meV_per_magnetic_atom": -4.1}, {"order": "parallel spins", "energy_meV_per_magnetic_atom": 0}]}, "ground_state": {"method": "r²SCAN", "program": "dft", "energy_above_hull_meV_per_atom": 5}, "notes_on_the_results": {"notes": ["By their coarse meshes of k-points, the list's energies can be several meV off.", "Spins are opposed in all of the U–U pairs at 4.05 Å. The spins form alternating (010) layers, 4.1 Å apart.", "This is the lowest state found from eight collinear starts. The list's distances and energies, per U, are from rougher runs with fewer k-points, on the structure relaxed from parallel spins. With the full k-points, and relaxed only where that promised a gain, this state lies 8.0 meV per U below parallel spins. Relaxing this order promised next to no gain, so its structure is the one to which the parallel start relaxed. The list leaves out further states, from −1.8 up.", "The ground state's band edges weren't searched for again with spin–orbit coupling, so its gap with that may be too wide."]}}